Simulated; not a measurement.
{"material": "amorphous SiO₂/largely crystalline HfO₂ with an oxide layer of 75% Ba and 25% Cs", "family": "dipole layers between amorphous silica and largely crystalline hafnia", "design": {"dopant": "Ba", "codopant": "Cs", "share": 25}, "added_cations_1e14_per_cm2": {"Ba": 5.44, "Cs": 1.81}, "method": "Learned potentials made this structure. NEP89 quenched the two films, and PET-MAD relaxed them, and then, with every mass set to 25 u, melted the middle of the stack at 5000 K, held it at 3200 K for 4.5 ps, cooled it to 1400 K in 9 ps and then to 100 K, and relaxed it. r²SCAN at 500 eV (PAW, Γ point, dipole correction) then relaxed it for up to 12 steps, towards 0.12 eV/Å. Atoms tagged 0 stayed where the potentials put them, and those tagged 2 moved as one body. The undoped stacks' and crystalline oxides' values were calculated beforehand in the DFT code, with the same PAW files. A threshold shift is the vacuum step of a blank, which is the same stack with a layer of HfO₂, less this stack's.", "check_against_measurements": "This method missed its check: for six elements, differences between mean shifts were 0.32 V off, where 0.25 was allowed and predicting no change gives 0.44. That supports a large change's direction, and not its size. The other quantities are unchecked. No measured shift was compared for Ba. No measured shift was compared for Cs.", "limits": "There is no silicon channel, gate metal or fixed charge, and the layer was put at the interface by hand. The potentials have no explicit long-range electrostatics. PET-MAD's energies favour large dipoles more than r²SCAN's do, so it probably exaggerates differences between layers. The slab's free faces can set its gap. The melt's height is fixed by an assumed volume for each oxide, which the added thickness mostly repeats.", "note": "This is one small glass. Its step scatters from glass to glass by 0.6 to 1.2 V, depending on the layer, so only the mean of many is a prediction. A state's shares are as the DFT code divides it among the atoms, and another division would give other shares.", "zero_of_the_shifts": "The blank only adds HfO₂ to HfO₂, which should shift nothing, yet its vacuum step lies 0.26 ± 0.05 V from that of the stack with no layer, for an unknown cause. So the zero of these shifts is unsure by about that much, and those from the blank were mostly more negative than the measured ones.", "threshold_shift_of_all_cells_V": {"mean": -1.542, "standard_error": 0.089, "cells": 127, "mean_from_the_stack_with_no_layer": -1.273}, "r2SCAN": {"vacuum_step_hafnia_less_silica_eV": 0.156, "slab_gap_eV": 3.792, "highest_filled_state_shares": {"Si": 0.0, "O": 0.95, "Hf": 0.04, "Ba": 0.01, "Cs": 0.0}, "lowest_empty_state_shares": {"Si": 0.13, "O": 0.66, "Hf": 0.04, "Ba": 0.1, "Cs": 0.07}, "threshold_shift_V": -1.7, "largest_force_left_eV_per_angstrom": 1.263, "dopants": {"Ba": {"effective_coordination_number": 5.14, "oxygen_bond_angstrom": 2.649, "share_of_its_oxygens_on_Si": 0.32, "share_of_its_oxygens_on_Hf": 0.76}, "Cs": {"effective_coordination_number": 5.67, "oxygen_bond_angstrom": 3.316, "share_of_its_oxygens_on_Si": 0.73, "share_of_its_oxygens_on_Hf": 0.36}}, "Si_O_Si_bridges": 44, "oxygens_on_one_Si": 8, "O_O_bonds": 0}, "structure_from_the_learned_potentials": {"cell_angstrom": [10.5, 10.5, 30.0], "elements": "Si O Si Si Si O O O O Si O O Si O O O O O Si O O Si O O Si Si O Si O Si O O O O Si O O Si O Si O O O Si Si O Si Si Si O Si O O O Si O O O O O O O O Si O O O O O Si O O Hf O Hf O O O O O O Hf O O O Hf Hf O Hf O O Hf Hf Hf O O Hf O Hf O O Hf Hf Hf O Hf O O O Hf O O Hf Hf Hf O O O O O O Hf O O Hf O O O O O O O O O O Hf O O Hf Hf O O O O Ba O Cs Ba O O Cs Ba Ba O O O O Ba Ba", "tags": "000010011100010000011100110110011101101110000110110000111001101111001000221212122212212122222111211121122122221122122121122111222221111112111111111111111111111", "positions_angstrom": [[8.664, 9.329, 6.24], [10.185, 8.838, 6.179], [7.684, 6.596, 6.093], [7.259, 2.282, 8.519], [7.745, 8.909, 11.658], [2.057, 10.131, 6.161], [5.978, 1.662, 7.725], [2.416, 6.006, 11.314], [1.701, 8.384, 13.192], [2.715, 2.319, 9.137], [9.453, 3.037, 5.246], [3.985, 9.291, 7.636], [4.941, 5.082, 6.266], [10.18, 10.201, 9.655], [10.035, 4.465, 7.495], [1.264, 8.725, 8.225], [8.048, 9.364, 7.76], [1.68, 3.224, 8.292], [7.469, 8.053, 8.559], [3.747, 9.975, 12.542], [3.585, 7.3, 9.422], [2.138, 9.613, 12.317], [6.226, 5.941, 5.75], [8.746, 0.332, 5.629], [5.158, 4.334, 9.195], [3.854, 6.495, 10.794], [8.416, 2.32, 7.403], [9.236, 0.728, 10.504], [4.089, 3.155, 9.39], [5.539, 1.998, 6.179], [4.389, 0.881, 5.909], [7.156, 5.206, 14.326], [0.283, 7.573, 10.316], [7.953, 1.398, 9.719], [3.386, 0.126, 6.95], [2.163, 1.844, 10.561], [0.454, 5.0, 9.9], [2.026, 5.938, 6.113], [8.642, 10.275, 11.688], [4.83, 9.121, 11.71], [6.681, 3.677, 9.212], [6.88, 1.986, 5.256], [7.811, 8.13, 5.492], [4.512, 8.522, 8.937], [0.859, 4.606, 8.409], [10.114, 1.909, 11.182], [1.145, 1.91, 11.853], [1.22, 8.806, 6.603], [0.788, 6.172, 11.002], [4.971, 5.306, 10.515], [9.922, 4.499, 5.866], [8.8, 5.603, 5.471], [1.813, 5.718, 7.714], [5.887, 7.891, 8.419], [8.538, 5.093, 15.141], [1.538, 3.052, 12.836], [4.583, 7.502, 11.855], [4.932, 5.23, 7.87], [3.539, 5.602, 5.648], [2.017, 9.416, 10.686], [1.248, 0.445, 12.639], [0.9, 5.006, 5.35], [4.782, 9.542, 10.15], [0.791, 8.995, 9.722], [7.753, 8.209, 10.149], [8.218, 7.819, 12.673], [4.967, 3.49, 5.955], [1.839, 7.519, 5.86], [10.445, 5.87, 12.289], [8.409, 1.913, 5.832], [7.998, 6.759, 7.707], [3.024, 1.074, 8.194], [6.191, 5.23, 23.228], [7.303, 3.48, 22.938], [4.571, 10.448, 20.677], [10.024, 10.478, 22.74], [9.413, 3.813, 14.659], [7.633, 1.731, 24.752], [5.966, 1.753, 21.106], [4.824, 1.728, 24.704], [10.023, 3.473, 22.736], [3.527, 10.477, 24.327], [4.442, 2.91, 15.96], [2.054, 10.477, 22.935], [7.304, 10.482, 22.938], [9.943, 6.704, 17.168], [0.939, 1.727, 23.217], [5.382, 5.208, 20.961], [0.941, 8.728, 23.22], [2.382, 8.728, 24.749], [2.382, 1.73, 24.743], [8.779, 3.478, 24.325], [0.941, 5.226, 23.218], [9.7, 3.46, 20.599], [8.692, 1.637, 20.949], [8.734, 5.278, 20.661], [6.192, 8.732, 23.226], [0.794, 5.166, 21.005], [9.772, 7.039, 20.637], [0.529, 3.315, 18.979], [4.775, 10.48, 22.744], [4.541, 7.162, 20.513], [1.645, 5.185, 19.063], [8.778, 10.48, 24.327], [7.635, 5.229, 24.754], [1.912, 1.833, 19.462], [10.076, 1.728, 24.696], [4.825, 5.229, 24.702], [2.053, 6.978, 22.936], [6.188, 1.731, 23.227], [3.318, 0.908, 18.221], [0.645, 0.328, 18.994], [3.527, 6.977, 24.328], [3.525, 3.478, 24.327], [9.917, 10.433, 20.593], [10.022, 6.976, 22.736], [4.825, 8.727, 24.699], [0.59, 8.748, 21.095], [2.382, 5.227, 24.748], [8.408, 3.154, 19.004], [5.838, 10.452, 19.111], [8.781, 6.978, 24.328], [7.635, 8.734, 24.753], [0.705, 1.752, 21.133], [4.564, 3.332, 20.669], [3.029, 3.676, 19.42], [4.774, 6.978, 22.743], [10.077, 5.226, 24.693], [4.774, 3.478, 22.744], [2.054, 3.479, 22.931], [10.077, 8.723, 24.696], [8.456, 10.432, 19.029], [8.457, 5.044, 16.782], [3.432, 8.891, 20.449], [5.57, 2.974, 18.941], [7.281, 1.565, 19.426], [3.208, 6.399, 19.247], [7.303, 6.981, 22.943], [4.975, 1.837, 17.403], [7.229, 8.805, 19.416], [3.38, 1.588, 20.884], [5.95, 8.781, 21.134], [5.729, 7.473, 18.949], [8.578, 8.685, 20.893], [8.014, 5.408, 11.955], [9.509, 6.446, 15.075], [5.136, 2.142, 13.331], [10.005, 8.852, 14.218], [0.174, 8.376, 16.569], [8.496, 7.394, 18.592], [4.752, 5.751, 15.812], [1.21, 4.982, 14.284], [2.072, 8.857, 18.238], [0.451, 6.885, 19.031], [1.063, 5.4, 17.094], [6.933, 1.516, 17.227], [6.305, 9.51, 12.184], [6.976, 5.221, 18.754], [9.431, 2.374, 16.816]]}, "structure_after_r2SCAN": {"cell_angstrom": [10.5, 10.5, 30.0], "elements": "Si O Si Si Si O O O O Si O O Si O O O O O Si O O Si O O Si Si O Si O Si O O O O Si O O Si O Si O O O Si Si O Si Si Si O Si O O O Si O O O O O O O O Si O O O O O Si O O Hf O Hf O O O O O O Hf O O O Hf Hf O Hf O O Hf Hf Hf O O Hf O Hf O O Hf Hf Hf O Hf O O O Hf O O Hf Hf Hf O O O O O O Hf O O Hf O O O O O O O O O O Hf O O Hf Hf O O O O Ba O Cs Ba O O Cs Ba Ba O O O O Ba Ba", "tags": "000010011100010000011100110110011101101110000110110000111001101111001000221212122212212122222111211121122122221122122121122111222221111112111111111111111111111", "positions_angstrom": [[8.664, 9.329, 6.24], [10.185, 8.838, 6.179], [7.684, 6.596, 6.093], [7.259, 2.282, 8.519], [7.698, 8.838, 11.637], [2.057, 10.131, 6.161], [5.978, 1.662, 7.725], [2.462, 5.948, 11.305], [1.866, 8.459, 13.27], [2.714, 2.321, 9.141], [9.453, 3.037, 5.246], [3.985, 9.291, 7.636], [4.941, 5.082, 6.266], [10.168, 10.131, 9.63], [10.035, 4.465, 7.495], [1.264, 8.725, 8.225], [8.048, 9.364, 7.76], [1.68, 3.224, 8.292], [7.469, 8.053, 8.559], [3.766, 10.109, 12.498], [3.567, 7.312, 9.403], [2.162, 9.681, 12.339], [6.226, 5.941, 5.75], [8.746, 0.332, 5.629], [5.154, 4.341, 9.201], [3.856, 6.52, 10.779], [8.416, 2.32, 7.403], [9.196, 0.632, 10.481], [4.082, 3.166, 9.39], [5.539, 1.998, 6.179], [4.389, 0.881, 5.909], [6.511, 4.742, 13.879], [0.332, 7.521, 10.401], [7.919, 1.334, 9.693], [3.386, 0.126, 6.95], [2.121, 1.9, 10.562], [0.452, 4.987, 9.923], [2.026, 5.938, 6.113], [8.678, 10.145, 11.672], [4.814, 9.213, 11.675], [6.676, 3.674, 9.208], [6.88, 1.986, 5.256], [7.811, 8.13, 5.492], [4.512, 8.522, 8.937], [0.859, 4.606, 8.409], [10.038, 1.858, 11.114], [1.041, 1.927, 11.81], [1.22, 8.806, 6.603], [0.821, 6.099, 11.11], [4.989, 5.348, 10.489], [9.922, 4.499, 5.866], [8.8, 5.603, 5.471], [1.813, 5.718, 7.714], [5.887, 7.891, 8.419], [7.647, 4.701, 15.045], [1.247, 3.14, 12.779], [4.533, 7.587, 11.814], [4.932, 5.23, 7.87], [3.539, 5.602, 5.648], [2.002, 9.422, 10.711], [1.261, 0.503, 12.622], [0.9, 5.006, 5.35], [4.764, 9.587, 10.106], [0.795, 8.939, 9.748], [7.772, 8.197, 10.117], [8.016, 7.644, 12.586], [4.967, 3.49, 5.955], [1.839, 7.519, 5.86], [10.536, 5.849, 12.459], [8.409, 1.913, 5.832], [7.998, 6.759, 7.707], [3.024, 1.074, 8.194], [4.492, 5.214, 23.352], [5.604, 3.464, 23.062], [3.0, 10.358, 20.834], [8.325, 10.462, 22.864], [8.605, 3.368, 14.959], [5.934, 1.715, 24.876], [4.271, 1.743, 21.209], [3.126, 1.711, 24.828], [8.324, 3.457, 22.86], [1.828, 10.461, 24.451], [2.75, 3.639, 16.067], [0.356, 10.46, 23.059], [5.605, 10.466, 23.062], [8.363, 6.704, 17.052], [-0.76, 1.711, 23.341], [3.746, 5.184, 21.054], [-0.758, 8.711, 23.344], [0.684, 8.712, 24.874], [0.683, 1.714, 24.867], [7.08, 3.461, 24.449], [-0.758, 5.21, 23.342], [7.943, 3.418, 20.687], [6.943, 1.597, 21.002], [6.998, 5.28, 20.642], [4.493, 8.715, 23.35], [-0.953, 5.229, 21.146], [8.165, 6.937, 20.836], [-1.217, 3.348, 19.102], [3.076, 10.464, 22.868], [2.933, 7.129, 20.645], [-0.059, 5.22, 19.2], [7.079, 10.464, 24.451], [5.936, 5.212, 24.878], [0.209, 1.877, 19.511], [8.378, 1.712, 24.82], [3.126, 5.213, 24.826], [0.354, 6.961, 23.06], [4.49, 1.714, 23.351], [1.379, 1.38, 17.858], [-1.061, 0.332, 19.087], [1.828, 6.96, 24.452], [1.826, 3.461, 24.451], [8.2, 10.42, 20.652], [8.323, 6.96, 22.86], [3.126, 8.711, 24.824], [-1.12, 8.741, 21.209], [0.683, 5.211, 24.872], [6.662, 3.118, 19.058], [4.13, 10.392, 19.158], [7.082, 6.962, 24.452], [5.936, 8.718, 24.877], [-1.013, 1.744, 21.228], [2.874, 3.332, 20.798], [1.268, 3.745, 19.705], [3.075, 6.962, 22.867], [8.378, 5.21, 24.817], [3.075, 3.462, 22.868], [0.355, 3.463, 23.055], [8.378, 8.707, 24.82], [6.744, 10.524, 18.995], [7.009, 4.957, 16.585], [1.806, 8.871, 20.579], [3.835, 3.055, 19.05], [5.477, 1.561, 19.479], [1.426, 6.472, 19.512], [5.604, 6.965, 23.067], [3.13, 2.289, 17.34], [5.573, 8.77, 19.183], [1.741, 1.465, 20.759], [4.338, 8.737, 21.232], [4.054, 7.397, 19.035], [6.933, 8.531, 20.603], [8.069, 5.2, 11.958], [8.637, 6.035, 14.942], [4.247, 2.657, 13.474], [9.963, 8.14, 14.04], [-1.299, 8.347, 16.561], [6.565, 7.584, 17.842], [4.6, 6.738, 15.066], [0.574, 4.327, 14.962], [0.38, 8.811, 18.457], [-1.456, 6.848, 19.032], [-0.427, 5.437, 17.235], [4.991, 1.645, 17.179], [6.303, 9.524, 12.133], [5.328, 5.206, 18.557], [7.768, 1.98, 17.057]]}, "run_times": ["melt and quench of 2 cells with the learned potential PET-MAD, 64 runs (159 atoms): 1,975 to 6,452 s each on 4 vCPUs (AMD EPYC, Intel Xeon).", "r²SCAN relaxation, 127 runs (159 atoms): 155 to 1,009 s each on 16 vCPUs (AMD EPYC, Intel Xeon).", "HSE06 single point, 4 runs (159 atoms): 439 to 896 s each on 16 vCPUs (AMD EPYC, Intel Xeon).", "r²SCAN relaxation (159 atoms): 468 s on 16 vCPUs (AMD EPYC)."]}